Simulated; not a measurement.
{"formula": "Ba2Cu2ZrS5", "space_group": "C2/m", "property": "elastic stiffness", "method": {"name": "r²SCAN, from the stresses under strains of about 1% with the atoms relaxed, at 0 K", "program": "dft", "known_error": "In our tests of r²SCAN on semiconductors and insulators without moments, the bulk modulus was typically 6% from the measured one (167 crystals), and the shear modulus 4%, mostly too high (57)."}, "notes": ["The constants are the independent ones, in Voigt's notation, with x along a and y in the plane of a and b.", "The first three moduli are a polycrystal's, as Hill's means of Reuss's and Voigt's bounds, and they give the sound speeds and the Debye temperature. The hydrostatic bulk modulus is a single crystal's, in the limit of zero pressure. The minimum conductivity is Cahill's estimate of what vibrations alone would carry in the same solid fully disordered, at high temperature, and isn't the crystal's.", "An elastically stable crystal can still have unstable vibrations.", "The remaining notes are on the crystal's structure and ground state.", "r²SCAN puts Cu's and Ag's filled d levels too high, so such a compound's gap is typically 0.6 to 1.1 eV too narrow, and can close."], "values": {"bulk_modulus_GPa": 59.7, "shear_modulus_GPa": 34.1, "young_modulus_GPa": 86.0, "poisson_ratio": 0.26, "elastically_stable": true, "elastic_constants_GPa": {"C11": 90.9, "C12": 40.8, "C13": 45.6, "C22": 128, "C23": 24.7, "C33": 97.6, "C44": 30.3, "C55": 36.1, "C66": 42.4, "C15": 2.1, "C25": 1.2, "C35": -4.1, "C46": 6.2}, "density_g_per_cm3": 4.86, "hydrostatic_bulk_modulus_GPa": 59.5, "bulk_modulus_bounds_GPa": [59.5, 59.9], "shear_modulus_bounds_GPa": [32.8, 35.5], "universal_anisotropy_index": 0.42, "bulk_over_shear_modulus": 1.75, "young_moduli_along_x_y_z_GPa": [62.2, 110, 73.8], "linear_compressibilities_along_x_y_z_per_TPa": [5.64, 4.77, 6.42], "longitudinal_sound_speed_km_per_s": 4.65, "transverse_sound_speed_km_per_s": 2.65, "mean_sound_speed_km_per_s": 2.95, "debye_temperature_K": 311, "minimum_lattice_thermal_conductivity_W_per_m_K": 0.7}, "structure": {"cell": {"a": 13.687, "b": 3.954, "c": 9.175, "beta": 116}, "sites": [["Ba", "4i", 0.1784, 0, 0.701], ["Cu", "4i", 0.4496, 0, 0.7099], ["Zr", "2a", 0, 0, 0], ["S", "2d", 0, 0.5, 0.5], ["S", "4i", 0.1423, 0, 0.2995], ["S", "4i", 0.3906, 0, 0.0547]], "relaxed_in": "r²SCAN", "starting_structure": "a calculated one, made by putting other elements into a structure from the Materials Project or the Crystallography Open Database and relaxing it with the learned potential PET-OMat"}, "ground_state": {"method": "r²SCAN", "program": "dft", "energy_above_hull_meV_per_atom": 0, "magnetic_order": "none"}, "run_times": {"this_property": ["r²SCAN relaxation in a fixed cell for the elastic constants, 8 runs (10 atoms, 15×15×15 k-mesh): from 5.8 min (6 steps) to 12 min (5 steps) on 16 vCPUs (AMD EPYC), summing to 68 min."]}}